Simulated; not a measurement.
{"title": "Os dissolved in NbAl₃", "series": ["Guests in NbAl₃, on the Al site", "Guests in NbAl₃, on the Nb site", "Os in intermetallic compounds, on a host atom's site"], "method": "Plane-wave PAW DFT in our DFT code, in a neutral periodic cell of the ideal crystal, of fixed size, at 0 K, with no zero-point energy or spin–orbit coupling. The learned potential PET-OMat-S 1.0 proposed starting structures, and gives none of the values. r²SCAN relaxed them with quicker settings: a 2×2×2 k-mesh, a smearing of 0.2 eV, coarser grids, larger cores for a host's late metals, and plane waves that fade out around 390 eV. r²SCAN's energies are single points at those structures, on a 6×6×5 mesh (interpolated from a coarser one) with that cutoff at 570 eV and a search for lower electronic and magnetic states, and are extrapolated from a smearing of 0.1 eV to none. PBEsol, RPBE and optB86b-vdW gave single points on the coarse mesh, with spin only where r²SCAN has moments and with those structures stretched to each one's own lattice, and take r²SCAN's correction for the mesh.", "definitions": "A solution energy is that of putting one guest atom in the crystal, and is positive where that costs energy. The guest comes from hexagonal close-packed Os. A removed host atom goes to a reservoir at either of two limits. Each is where the host meets that pure element (body-centred cubic Nb; face-centred cubic Al) or, if that comes first, where the other element's vacancies cost nothing. Each method has its own limits, which are named as in r²SCAN. These are outer bounds, which ignore antisites, the host's other compounds and any that the guest would form. A relaxation volume is by how much the defect would swell the crystal at a fixed shape (which the bulk modulus also assumes), from the cell's pressure. The strain energy is roughly what that swelling would take off the solution energy, and hasn't been taken off. A route's highest saddle includes the making of any vacancy, and so is its activation energy in equilibrium, along its easiest direction. Routes and sites that aren't listed aren't compared, and may be lower.", "known_errors": "These solution energies haven't been checked against measurements. In compounds, activation energies were on average 51% off the measured ones, and 9 of 10 were too high. That misses our mark for the values. In tests, a final mesh 1.6 times as dense moved 9 solution energies by 0.03 eV on average (0.9% of their size, and 0.06 eV at most). Cells of twice the size moved 15 solution energies by 0.05 eV on average (1.4% of their size, and 0.19 eV at most). VASP in our DFT code's place moved 9 solution energies by 0.01 eV on average (0.3% of their size, and 0.03 eV at most).", "host": {"name": "NbAl₃", "structure": "TiAl₃ type", "space_group": "I4/mmm (139)", "r²SCAN lattice constants, Å": [3.835, 3.835, 8.579], "r²SCAN bulk modulus, GPa": 136, "supercell": "108 sites, at least 11.5 Å from their images", "formation energy, eV per atom": {"r²SCAN": -0.48, "PBEsol": -0.42, "RPBE": -0.42, "optB86b-vdW": -0.42}, "r²SCAN mean Bader charges, e": {"Nb": -0.59, "Al": 0.2}, "r²SCAN chemical potentials, in eV from the pure elements'": {"Nb-rich": {"Nb": 0.0, "Al": -0.64}, "Al-rich": {"Nb": -1.93, "Al": 0.0}}}, "sites": {"on the Nb site": {"solution energy, eV": {"against pure Nb": {"r²SCAN": 1.36, "PBEsol": 1.4, "RPBE": 1.32, "optB86b-vdW": 1.34}, "Nb-rich": {"r²SCAN": 1.36, "PBEsol": 1.4, "RPBE": 1.32, "optB86b-vdW": 1.34}, "Al-rich": {"r²SCAN": -0.57, "PBEsol": -0.3, "RPBE": -0.35, "optB86b-vdW": -0.34}}, "agreement": "r²SCAN, PBEsol, RPBE and optB86b-vdW put its value against pure Nb from 1.32 to 1.40 eV, a spread of 6% of r²SCAN's value.", "in r²SCAN": {"guest's nearest atoms' distances, Å": {"Al": [2.64, 2.66, 2.66, 2.67, 2.86, 2.86, 2.87, 2.87, 2.88, 2.88, 2.88, 2.88]}, "guest's Bader charge, e": -3.71, "guest's Bader volume, Å³": 33.3, "guest's moment, μB": 0.65, "relaxation volume, Å³": -5.8, "those distances in the perfect crystal, Å": {"Al": [2.71, 2.71, 2.71, 2.71, 2.88, 2.88, 2.88, 2.88, 2.88, 2.88, 2.88, 2.88]}, "guest's distance from the site, Å": 0.02, "largest move of a host atom, Å": 0.06, "strain energy of the fixed cell, eV": 0.01, "atoms around the guest (x y z from it, Å)": "Al -1.87 -1.87 0.00; Al 1.89 -1.86 0.00; Al -1.86 1.90 0.00; Al 1.89 1.89 0.00; Al 0.01 -1.91 -2.14; Al 0.01 -1.91 2.14; Al -1.91 0.01 -2.14; Al -1.91 0.01 2.14; Al 1.94 0.02 -2.13; Al 1.94 0.01 2.13; Al 0.01 1.94 -2.13; Al 0.01 1.94 2.13"}}, "on the Al site": {"solution energy, eV": {"against pure Al": {"r²SCAN": 1.71, "PBEsol": 1.62, "RPBE": 1.47, "optB86b-vdW": 1.57}, "Nb-rich": {"r²SCAN": 1.07, "PBEsol": 1.05, "RPBE": 0.91, "optB86b-vdW": 1.01}, "Al-rich": {"r²SCAN": 1.71, "PBEsol": 1.62, "RPBE": 1.47, "optB86b-vdW": 1.57}}, "agreement": "r²SCAN, PBEsol, RPBE and optB86b-vdW put its value against pure Al from 1.47 to 1.71 eV, a spread of 14% of r²SCAN's value.", "in r²SCAN": {"guest's nearest atoms' distances, Å": {"Al": [2.65, 2.65, 2.65, 2.65, 2.72, 2.72, 2.73, 2.73], "Nb": [2.9, 2.9, 2.91, 2.92]}, "guest's Bader charge, e": -3.92, "guest's Bader volume, Å³": 30.9, "guest's moment, μB": 0.44, "relaxation volume, Å³": 1.1, "those distances in the perfect crystal, Å": {"Al": [2.71, 2.71, 2.71, 2.71, 2.88, 2.88, 2.88, 2.88], "Nb": [2.88, 2.88, 2.88, 2.88]}, "guest's distance from the site, Å": 0.01, "largest move of a host atom, Å": 0.16, "strain energy of the fixed cell, eV": 0.0, "atoms around the guest (x y z from it, Å)": "Al -1.87 -1.87 0.01; Al 1.87 1.88 0.01; Al 1.87 -1.87 0.01; Al -1.87 1.87 0.01; Al 0.00 -1.87 -1.98; Al 0.00 1.87 -1.98; Al 1.86 0.00 2.00; Al -1.86 0.00 2.00; Nb 1.95 0.00 -2.15; Nb -1.95 0.00 -2.15; Nb 0.00 -1.94 2.17; Nb 0.00 1.95 2.17", "each Wyckoff site's energy over the lowest, with the quicker settings, eV": [["2b", 0.51], ["4d", 0.0]]}}}, "compared": {"Nb-rich": {"lowest of these sites": {"r²SCAN": "Al site", "PBEsol": "Al site", "RPBE": "Al site", "optB86b-vdW": "Al site"}, "each route's highest saddle over the guest on its lowest site, eV": {"by Al vacancies": {"r²SCAN": 2.85, "PBEsol": 2.87, "RPBE": 2.65, "optB86b-vdW": 2.71}}}, "Al-rich": {"lowest of these sites": {"r²SCAN": "Nb site", "PBEsol": "Nb site", "RPBE": "Nb site", "optB86b-vdW": "Nb site"}, "each route's highest saddle over the guest on its lowest site, eV": {"by Al vacancies": {"r²SCAN": 5.77, "PBEsol": 5.36, "RPBE": 5.03, "optB86b-vdW": 5.18}}}}, "run_times": ["r²SCAN relaxation of the perfect supercell, in our DFT code (108 atoms): 38 s on 16 vCPUs (AMD EPYC).", "r²SCAN single points at the full cutoff, on the fine mesh with a search for lower electronic states, and on the coarse mesh, in our DFT code, 3 runs (108 atoms): 31 to 40 s each on one H100.", "single points in PBEsol, RPBE, optB86b-vdW, in our DFT code, 3 runs (108 atoms): 9 to 26 s each on one H100.", "relaxations of a reference crystal or molecule in each functional, in our DFT code, 8 runs (1 to 4 atoms): 6 to 172 s each on 8 vCPUs (AMD EPYC, Intel Xeon 6975P-C, Intel Xeon Platinum 8259CL).", "a search for single sites' forms with the learned potential PET-OMat-S 1.0, which only proposes structures, 2 runs (108 atoms): 42 to 64 s each on 4 vCPUs (Intel Xeon).", "r²SCAN relaxations of one site, in our DFT code, 2 runs (108 atoms): 185 to 790 s each on 8 vCPUs (AMD EPYC 9755)."]}